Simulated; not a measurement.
{"formula": "Y3Cu3Sb4", "space_group": "I-43d", "property": "point defect", "of": {"defect": "interstitial Cu"}, "method": {"name": "HSE06 supercell at one k-point, with the atoms held where r²SCAN left them after a search in PBEsol, and corrected for its size", "program": "VASP 6.6.1, with our DFT code for the band gap and the permittivities, and pydefect 0.10.1 for the correction"}, "notes": ["Where Cu has a partly filled d or f shell, its levels are less sure, since its structures and spins come from semilocal functionals, and a hybrid too can misplace such a shell.", "Only its likeliest places were calculated, so a lower one may have been missed. Only the nearest neighbours are listed, so longer bonds may be left out.", "A shallow level's depth isn't the hybrid's own, since the model takes its mass and permittivity from the study in r²SCAN."], "caution": "Some of these results are doubtful; see the notes after them.", "structure": {"cell": {"a": 9.569}, "sites": [["Y", "12a", 0.375, 0, 0.25], ["Cu", "12b", 0.875, 0, 0.25], ["Sb", "16c", 0.0782, 0.0782, 0.0782]], "relaxed_in": "r²SCAN", "starting_structure": "a calculated one from the Materials Project"}, "values": {"host_band_gap_eV": 0.63, "stable_charges": [1, 0], "transition_levels": [{"charges": "+1/0", "above_valence_band_eV": 0.63, "below_conduction_band_eV": 0.0, "kind": "shallow donor"}]}, "ground_state": {"method": "r²SCAN", "program": "our DFT code", "energy_above_hull_meV_per_atom": 8, "magnetic_order": "none"}, "notes_on_the_results": {"notes": ["Charges from +3 to −1 were calculated, in a supercell of 60 atoms whose images lie 9.6 Å apart. There, at one mean-value k-point, away from Γ, VASP relaxed nine defect structures with PBEsol, and then, with r²SCAN, the best at each charge that the defect held. A relaxation stops, often at its first step in the second functional, once it is predicted to gain under 4 meV more in the first or 8 meV in the second, and that gain is counted. One that runs out of steps may have up to 50 meV left. The size correction (after Kumagai and Oba) uses a static permittivity of 28, from our DFT code's perturbation theory with r²SCAN. That functional gives this crystal a direct gap of only 0.48 eV, so the permittivity is a rough one, from a coarse k-mesh that avoids the points of high symmetry.", "VASP then ran HSE06 on two of the defect's structures and on the perfect cell, with the atoms held. Those are the states that were stable in r²SCAN or might become so, with any other spin that lay lowest in PBEsol but that neither of the two could hold, and the hybrid hasn't tested any other charge. The valence-band top is the perfect cell's highest level, moved by r²SCAN's step from its k-point to the true top, and the gap of 0.6 eV is HSE06's by our DFT code. These values leave out spin–orbit coupling, which narrows the ground state's gap by 0.09 eV.", "As the Fermi level rises through the gap, the defect's charge goes from +1 to 0. (+1/0) is shallow: no deeper state of its electron was found, and a hydrogen-like model with a calculated band mass of 0.29 free-electron masses binds it by under 0.01 eV. No negative state was found to be stable in the gap.", "Counting from the valence-band top, the study from r²SCAN's energies, in the same gap, has (+1/0) shallow, under 0.01 eV from the conduction-band bottom by a hydrogen-like model.", "At a charge of +1, it has 2 Sb at 2.36 to 2.43 Å, 3 Y at 2.78 to 2.81 Å and 3 Cu at 2.78 to 2.82 Å.", "The remaining notes are on the crystal's structure and ground state.", "In r²SCAN, a gap as narrow as this crystal's is often half the real one, or less."], "on_the_method": {"known_error": "This sort of defect wasn't checked systematically, but donors' levels deeper than 0.1 eV were 0.3 eV from measured ones on average, and anion vacancies' 0.5 eV."}}, "run_times": {"this_property": ["Our DFT code, r²SCAN single point (20 atoms, 3×3×3 k-mesh): 8 s on 4 vCPUs (Intel Xeon 6975P-C).", "Our DFT code, HSE06 single point with band energies (20 atoms, 32 k-points, bands at 1 k-point): 2.5 min on 16 vCPUs (AMD EPYC).", "Our DFT code, r²SCAN single point with band energies (20 atoms, 4×4×4 k-mesh, bands at 4 k-points): 22 s on 4 vCPUs (AMD EPYC).", "Our DFT code, r²SCAN DFPT permittivity and Born charges with their ground state (20 atoms, 3×3×3 k-mesh): 4.9 min on 16 vCPUs (AMD EPYC).", "Our DFT code, r²SCAN DFPT Γ-point phonons with their ground state (20 atoms, 3×3×3 k-mesh): 21 min on 16 vCPUs (AMD EPYC).", "pydefect, finite-size charge corrections, 10 runs: 2 to 3 s each on 4 vCPUs, summing to 22 s.", "Its runs, timed or not, include those on the perfect crystal, and the semilocal search for the defect's structures."]}}